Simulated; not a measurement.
{"formula": "YSc2ZrN4", "space_group": "R3m", "property": "optical response and colour of a metal", "method": {"name": "r²SCAN", "program": "dft", "known_error": "In our tests on 21 metals, its reflectance near 633 nm missed the measured one by 4 percentage points in the median, but by 19 to 28 in copper, TiN and AuAl₂, and in an earlier test by 38 in VN."}, "notes": ["The spectrum is that of independent particles, without local fields or spin–orbit coupling. The free electrons' damping isn't calculated, but taken as 0.1 eV. The transitions between bands are smeared by 0.1 eV, and their lifetimes, which would smooth peaks and dips, are left out.", "A reflectance is a flat surface's at normal incidence, and the colour is that of its mirror reflection in daylight. They and ε are means over polarisations. The film is free-standing and has that mean ε, and the sunlight is AM1.5G. The sphere is far smaller than the wavelength, and a value for a range is a mean over photon energy. The dip is the lowest clear local minimum from 390 to 750 nm, and its place is only rough.", "The lowest plasmon is taken as the first energy at which ε₁ rises through zero with an ε₂ under 2, or under 5 if that zero is sharp. The strongest peak of energy loss can lie far higher."], "structure": {"cell": {"a": 3.259, "c": 32.075}, "sites": [["Y", "3a", 0, 0, 0], ["Sc", "3a", 0, 0, 0.2489], ["Sc", "3a", 0, 0, 0.5029], ["Zr", "3a", 0, 0, 0.754], ["N", "3a", 0, 0, 0.1276], ["N", "3a", 0, 0, 0.3809], ["N", "3a", 0, 0, 0.6221], ["N", "3a", 0, 0, 0.8749]], "relaxed_in": "r²SCAN", "starting_structure": "a calculated one, made by putting other elements into a structure from the Materials Project or the Crystallography Open Database and relaxing it with the learned potential PET-OMat"}, "values": {"unscreened_plasma_energy_of_free_electrons_eV": 4.23, "least_unscreened_plasma_energy_over_polarisations_eV": 3.05, "polarisation_of_plasmon_and_onset": "across c", "lowest_plasmon_eV": 1.74, "interband_onset_eV": 0.42, "width_of_clear_window_above_plasmon_eV": 0.68, "reflectance_percent": {"450 nm": 24, "550 nm": 14, "633 nm": 4, "650 nm": 5}, "permittivity_at_633_nm": {"ε1": 1.7, "ε2": 0.54}, "dip_in_reflectance": {"wavelength_nm": 630, "reflectance_percent": 4}, "interband_ε2": {"0.5 eV": 18, "0.75 eV": 23, "1 eV": 6.0, "1.25 eV": 2.4, "1.5 eV": 1.2, "2 eV": 0.25, "3 eV": 4.2, "5 eV": 5.5}, "colour_CIELAB": {"L*": 43, "a*": -11, "b*": -22, "C*": 24}, "sunlight_absorbed_by_an_opaque_piece_percent": 52, "daylight_through_a_10_nm_film_percent": 88, "width_of_hyperbolic_range_eV": 0.06, "absorption_of_a_small_sphere_in_water_um2_per_um3": {"400 to 700 nm": 6.4, "700 to 1350 nm": 29}, "mean_interband_ε2_from_800_to_2500_nm": 12}, "ground_state": {"method": "r²SCAN", "program": "dft", "energy_above_hull_meV_per_atom": 38, "magnetic_order": "none"}, "notes_on_the_results": {"notes": ["The free electrons' plasma energy is 4.23 eV (4.7 across c and 3.1 along c). The plasmon is given for light polarised across c, where the crystal conducts best. With the transitions between bands, the lowest plasmon lies at 1.74 eV, where that polarisation's ε₁ rises through zero and ε₂, with the free electrons' part, is 0.73. By axis, the lowest plasmons are: 1.74 eV across c and 1.89 eV (a zero at 0.38 eV is too damped) along c.", "Up to 8 eV, the mean ε₂ of the transitions between bands has a local peak of 41 at 0.6 eV. For light polarised across c, the ε₂ of the transitions between bands first reaches 1 at 0.42 eV. It stays under 1 from the plasmon up to 2.41 eV, which is a clear window of 0.68 eV.", "Between 0.5 and 5 eV, a small sphere of it in water absorbs with its most prominent peak at 1.48 eV, where its cross-section for each volume is 98 μm² per μm³ and ε is −3.4 + 1.2i for the polarisation that absorbs most. The sphere's plasmon needs ε₁ near −3.5 and a small ε₂.", "From 0.43 eV to 0.49 eV the crystal is hyperbolic: ε₁ is negative for one polarisation and positive for another, and in both larger in size than ε₂. The loss matters least at 0.44 eV, where ε is −93 + 27i across c and 29 + 23i along c. Its lower end is set by the positive ε₁, and just beyond it ε is 19 + 20i along c. Its upper end is set by the positive ε₁, and just beyond it ε is 49 + 49i along c."]}, "run_times": {"this_property": ["r²SCAN single point with independent-particle optics (8 atoms, 675 k-points, 86 bands, k·p interpolation between the k-points): 56 s on 4 vCPUs (AMD EPYC)."]}}